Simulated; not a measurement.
{"formula": "LiZrCoSn", "space_group": "F-43m", "property": "elastic stiffness", "method": {"name": "r²SCAN, from the stresses under strains of about 1% with the atoms relaxed, at 0 K", "program": "dft", "known_error": "In our tests of r²SCAN on semiconductors and insulators without moments, the bulk modulus was typically 6% from the measured one (167 crystals), and the shear modulus 4%, mostly too high (57)."}, "notes": ["The constants are the independent ones, in Voigt's notation.", "The first three moduli are a polycrystal's, as Hill's means of Reuss's and Voigt's bounds, and they give the sound speeds and the Debye temperature. The hydrostatic bulk modulus is a single crystal's, in the limit of zero pressure. The minimum conductivity is Cahill's estimate of what vibrations alone would carry in the same solid fully disordered, at high temperature, and isn't the crystal's.", "An elastically stable crystal can still have unstable vibrations.", "The values leave out spin–orbit coupling.", "The remaining notes are on the crystal's structure and ground state.", "In an intermetallic compound, boride, carbide or silicide of a transition metal, the gap in r²SCAN can be too wide as well as too narrow."], "values": {"bulk_modulus_GPa": 127, "shear_modulus_GPa": 81.0, "young_modulus_GPa": 200, "poisson_ratio": 0.24, "elastically_stable": true, "elastic_constants_GPa": {"C11": 225, "C12": 78.1, "C44": 86.7}, "density_g_per_cm3": 7.46, "hydrostatic_bulk_modulus_GPa": 127, "bulk_modulus_bounds_GPa": [127, 127], "shear_modulus_bounds_GPa": [80.7, 81.3], "universal_anisotropy_index": 0.04, "bulk_over_shear_modulus": 1.57, "young_moduli_along_x_y_z_GPa": [184, 184, 184], "linear_compressibilities_along_x_y_z_per_TPa": [2.63, 2.63, 2.63], "longitudinal_sound_speed_km_per_s": 5.61, "transverse_sound_speed_km_per_s": 3.3, "mean_sound_speed_km_per_s": 3.65, "debye_temperature_K": 438, "minimum_lattice_thermal_conductivity_W_per_m_K": 1.1}, "structure": {"cell": {"a": 6.263}, "sites": [["Li", "4a", 0, 0, 0], ["Zr", "4c", 0.25, 0.25, 0.25], ["Co", "4b", 0.5, 0.5, 0.5], ["Sn", "4d", 0.75, 0.75, 0.75]], "relaxed_in": "r²SCAN", "starting_structure": "a calculated one from the Open Quantum Materials Database"}, "ground_state": {"method": "r²SCAN", "program": "dft", "energy_above_hull_meV_per_atom": 0, "magnetic_order": "none"}, "run_times": {"this_property": ["r²SCAN relaxation in a fixed cell for the elastic constants, 2 runs (4 atoms, 7×7×7 k-mesh): 14 s (4 steps) and 20 s (3 steps) on 4 vCPUs (Intel Xeon)."]}}